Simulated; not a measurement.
{"formula": "YSc2Te4", "space_group": "Cmcm", "property": "plasma frequency and Fermi velocity", "method": {"name": "r²SCAN+rVV10", "program": "The DFT code and BoltzTraP2 26.3.1", "known_error": "In our tests on 28 metals, its plasma frequencies missed the measured ones by 13% in the median and were mostly too high, most of all in the magnets Fe and FeSn, at 1.7 and 2.6 times the measured."}, "notes": ["BoltzTraP2 interpolated the bands from 114 irreducible k-points. The sums over the Fermi surface are at 300 K, without spin–orbit coupling. The plasma frequency is Drude's, unscreened. All electrons are taken to have one mean free path λ, which isn't calculated. Correlations that make electrons heavier are left out.", "These are the figures of the magnetic order that is given, and can change much with that order."], "caution": "The crystal's structure or ground state is in some doubt; see the notes after the results.", "values": {"plasma_frequency_eV": 1.91, "rms_fermi_velocity_1e5_m_per_s": 2.64, "resistivity_times_mean_free_path_1e-16_ohm_m2": 44.0, "lowest_plasma_frequency_eV": 1.24, "highest_plasma_frequency_eV": 2.69, "resistivity_times_mean_free_path_along_best_axis_1e-16_ohm_m2": 24.5, "resistivity_times_mean_free_path_along_worst_axis_1e-16_ohm_m2": 85.3, "spin_polarisation_of_current_percent": 6}, "structure": {"cell": {"a": 4.125, "b": 13.645, "c": 14.361}, "sites": [["Y", "4c", 0, 0.1254, 0.25], ["Sc", "8f", 0, 0.3712, 0.066], ["Te", "4a", 0, 0, 0], ["Te", "4c", 0, 0.4586, 0.25], ["Te", "8f", 0, 0.2741, 0.6177]], "relaxed_in": "r²SCAN+rVV10", "starting_structure": "a calculated one from the Alexandria database"}, "ground_state": {"method": "r²SCAN+rVV10", "program": "dft", "energy_above_hull_meV_per_atom": 57, "magnetic_order": "ferromagnetic", "kind_of_order_is_decided_in_this_method": false}, "notes_on_the_results": {"notes": ["The plasma frequency is 2.69 eV along a, 1.46 along b and 1.24 along c, with a root mean square of 1.91.", "The resistivity times λ is 24.5 × 10⁻¹⁶ Ω m² along a, 64.0 along b and 85.3 along c, with a harmonic mean of 44.0.", "The mean plasma frequency is 1.39 eV for the majority spin and 1.31 eV for the minority spin, which add in squares. In these sums the two spins have 0.40 and 0.17 states per eV and atom, with root-mean-square velocities of 2.31 and 3.29 × 10⁵ m/s. With one relaxation time, the current's spin polarisation is 6%, in favour of the majority spin.", "The remaining notes are on the crystal's structure and ground state.", "Another structure of this formula, one from Alexandria in space group C2/m, lies 30 meV per atom below the crystal.", "The magnetic order is undecided, since the lowest states are too close to rank with confidence. DFT often gives a metal weak moments that the real one lacks, so this one's may not be real."]}, "run_times": {"this_property": ["r²SCAN+rVV10 single point with band energies, 3 runs (14 atoms, 240 k-points, spin-polarised): from 48 s (bands at 50 k-points) to 82 s (bands at 320 k-points) on 16 vCPUs (Intel Xeon), summing to 3.1 min.", "BoltzTraP2, band interpolation and Boltzmann transport, 2 runs (14 atoms): 4 s (12 bands, 50 irreducible k-points) and 4 s (11 bands, 114 irreducible k-points) on 4 vCPUs (AMD EPYC).", "Together these used 51 vCPU-minutes."]}}